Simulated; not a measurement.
{"formula": "C4H6Mn2O6", "space_group": "P2_1/c", "property": "surface energy and band edges", "of": {"face": "(0 1 0)", "termination": "O (out of H2O), with 2 H (out of H2O) at 0.87 Å, O at 1.08 Å, C at 1.22 Å, Mn at 1.51 Å, C at 1.70 Å, HO at 2.06 Å, HO at 2.47 Å, C at 2.83 Å, Mn at 3.02 Å, C at 3.31 Å, O at 3.45 Å, H2O at 3.67 Å, H2O at 4.56 Å and O at 4.79 Å beneath it as cut"}, "method": {"name": "r²SCAN+U+rVV10 (U = 1.7 eV on Mn) on a slab, with HSE06 for the band edges that are marked so", "program": "dft", "known_error": "Magnets with a gap are untested, and on ten faces of other crystals ionisation energies were on average 0.8 eV too low in r²SCAN and 0.4 eV off in HSE06, and up to 1.7 and 1.1 too low. No slab in those tests had a U."}, "notes": ["The slab was started in the crystal's magnetic order, and no other was tried at the face.", "The band edges are the crystal's own, and leave out the face's states in the gap.", "The moments are sizes, for each element's outermost atoms, however deep those lie. Each is within a sphere whose radius is about 0.4 of its atom's shortest bond, so a change in that bond at the face changes the value by that alone.", "The cut isn't flat, but goes round some atoms.", "The cut breaks 8.7 Mn–O (2.16 Å) bonds per nm², for the two new faces together.", "With a U, the d or f electrons at a face may have several states, and no other was sought.", "The slab is bare and stoichiometric. A learned potential (PET-OMat) chose its cut and starting positions, from which r²SCAN+U+rVV10 relaxed it, with its middle held. A reconstruction may have been missed.", "The remaining notes are on the crystal's structure and ground state.", "In our tests on oxides of divalent Mn or Ni, the gap in r²SCAN with a U was mostly too narrow, by up to 1.8 eV.", "r²SCAN+U+rVV10 can choose the wrong magnetic order, or give one to a crystal that really has none."], "caution": "Some of these results are doubtful; see the notes after them.", "values": {"surface_energy_J_per_m2": 0.47, "ionisation_energy_eV": 4.87, "electron_affinity_eV": 1.38, "ionisation_energy_hse06_eV": 5.54, "electron_affinity_hse06_eV": 0.9, "gap_at_face_eV": 3.31, "filled_surface_states_above_valence_top_eV": 0.18, "tensile_surface_stress_averaged_over_directions_N_per_m": -0.4, "outer_atoms_move_out_from_slab_middle_A": {"O": -0.81}, "moment_within_spheres_of_topmost_atoms_μB": {"Mn": 3.98}, "their_moment_within_spheres_in_the_crystal_μB": {"Mn": 4.25}}, "structure": {"cell": {"a": 7.911, "b": 7.407, "c": 5.836, "beta": 92.06}, "sites": [["Mn", "4e", 0.0267, 0.1017, 0.2571], ["H", "4e", 0.194, 0.6851, 0.9247], ["H", "4e", 0.4357, 0.6917, 0.55], ["H", "4e", 0.4926, 0.5297, 0.7585], ["C", "4e", 0.3009, 0.1414, 0.9113], ["C", "4e", 0.4816, 0.0762, 0.9154], ["O", "4e", 0.0746, 0.6596, 0.9097], ["O", "4e", 0.1842, 0.0263, 0.9448], ["O", "4e", 0.2736, 0.1945, 0.3725]], "relaxed_in": "r²SCAN+U+rVV10 (U = 1.7 eV on Mn)", "starting_structure": "a measured one from the Crystallography Open Database", "slab": {"atoms": 108, "thickness_A": 22.2, "surface_cell": {"a": 5.84, "b": 7.91, "gamma": 87.9}}}, "ground_state": {"method": "r²SCAN+U+rVV10", "program": "dft", "energy_above_hull_meV_per_atom": 76, "magnetic_order": "antiferromagnetic"}, "notes_on_the_results": {"notes": ["Relaxing moves O atoms by up to 1.7 Å, so the values are of a face that has rearranged, and may no longer end as it was cut.", "Another cut of this face gives 0.47 J/m²."]}, "run_times": {"this_property": ["The learned potential PET-OMat, first guess at the structure, which DFT may not use (36 atoms): 11 s on 4 vCPUs (AMD EPYC).", "The learned potential PET-OMat, screening and relaxations of candidate slabs, 4 runs: from 5.0 min (at most 96 atoms, 1 face) to 13 min (at most 200 atoms, 10 faces) on 16 vCPUs, summing to 34 min.", "r²SCAN+U+rVV10 relaxation in a fixed cell, 7 runs (spin-polarised, cell with vacuum): from 91 s (72 atoms, 9 k-points, 8 steps) to 3.4 min (216 atoms, 3 k-points, 8 steps) on 16 vCPUs (AMD EPYC), summing to 17 min.", "r²SCAN+U+rVV10 single point, 13 runs (spin-polarised): from 14 s (36 atoms, 45 k-points) to 2.5 min (216 atoms, 6 k-points, cell with vacuum) on 16 vCPUs (AMD EPYC), summing to 11 min.", "r²SCAN+U+rVV10 single point with band energies, 5 runs (spin-polarised): from 10 s (36 atoms, 16 k-points, bands at 1 k-point) to 6.3 min (216 atoms, 6 k-points, bands at 17 k-points, cell with vacuum) on 16 vCPUs (AMD EPYC), summing to 13 min.", "HSE06 single point with band energies (36 atoms, 16 k-points, bands at 2 k-points, spin-polarised): 70 s on 16 vCPUs (AMD EPYC).", "HSE06 single point, 3 runs (spin-polarised, cell with vacuum): from 2.2 min (72 atoms, 6 k-points) to 4.5 min (144 atoms, 2 k-points) on 16 vCPUs (AMD EPYC), summing to 9.1 min.", "Together these used 23 vCPU-hours.", "These runs were for 4 cuts of its faces together."]}}